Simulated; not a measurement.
{"material": "amorphous SiO₂/largely crystalline HfO₂ with an oxide layer of 75% P and 25% Ga", "family": "dipole layers between amorphous silica and largely crystalline hafnia", "design": {"dopant": "P", "codopant": "Ga", "share": 25}, "added_cations_1e14_per_cm2": {"Ga": 1.81, "P": 5.44}, "method": "Learned potentials made this structure. NEP89 quenched the two films, and PET-MAD relaxed them, and then, with every mass set to 25 u, melted the middle of the stack at 5000 K, held it at 3200 K for 4.5 ps, cooled it to 1400 K in 9 ps and then to 100 K, and relaxed it. r²SCAN at 500 eV (PAW, Γ point, dipole correction) then relaxed it for up to 12 steps, towards 0.12 eV/Å. Atoms tagged 0 stayed where the potentials put them, and those tagged 2 moved as one body. The undoped stacks' and crystalline oxides' values were calculated beforehand in the DFT code, with the same PAW files. A threshold shift is the vacuum step of a blank, which is the same stack with a layer of HfO₂, less this stack's. In trials with P alone, no chain of bonds joined the silica to the hafnia in 3 of 16 cells. The shift of such a cell is that of two separate faces with the oxide between them, and not of a bonded gate stack.", "check_against_measurements": "This method missed its check: for six elements, differences between mean shifts were 0.32 V off, where 0.25 was allowed and predicting no change gives 0.44. That supports a large change's direction, and not its size. The other quantities are unchecked. No measured shift was compared for Ga. No measured shift was compared for P.", "limits": "There is no silicon channel, gate metal or fixed charge, and the layer was put at the interface by hand. The potentials have no explicit long-range electrostatics. PET-MAD's energies favour large dipoles more than r²SCAN's do, so it probably exaggerates differences between layers. The slab's free faces can set its gap. The melt's height is fixed by an assumed volume for each oxide, which the added thickness mostly repeats.", "note": "This is one small glass. Its step scatters from glass to glass by 0.6 to 1.2 V, depending on the layer, so only the mean of many is a prediction. A state's shares are as the DFT code divides it among the atoms, and another division would give other shares.", "zero_of_the_shifts": "The blank only adds HfO₂ to HfO₂, which should shift nothing, yet its vacuum step lies 0.26 ± 0.05 V from that of the stack with no layer, for an unknown cause. So the zero of these shifts is unsure by about that much, and those from the blank were mostly more negative than the measured ones.", "threshold_shift_of_all_cells_V": {"mean": -0.287, "standard_error": 0.1, "cells": 124, "mean_from_the_stack_with_no_layer": -0.021}, "r2SCAN": {"vacuum_step_hafnia_less_silica_eV": -3.029, "slab_gap_eV": 3.521, "highest_filled_state_shares": {"O": 0.95, "Si": 0.04, "Hf": 0.0, "P": 0.0, "Ga": 0.0}, "lowest_empty_state_shares": {"O": 0.51, "Si": 0.0, "Hf": 0.14, "P": 0.07, "Ga": 0.28}, "threshold_shift_V": 1.333, "largest_force_left_eV_per_angstrom": 0.101, "dopants": {"Ga": {"effective_coordination_number": 3.88, "oxygen_bond_angstrom": 1.857, "share_of_its_oxygens_on_Si": 0.0, "share_of_its_oxygens_on_Hf": 0.12}, "P": {"effective_coordination_number": 3.92, "oxygen_bond_angstrom": 1.541, "share_of_its_oxygens_on_Si": 0.05, "share_of_its_oxygens_on_Hf": 0.55}}, "Si_O_Si_bridges": 48, "oxygens_on_one_Si": 1, "O_O_bonds": 0}, "structure_from_the_learned_potentials": {"cell_angstrom": [10.5, 10.5, 30.0], "elements": "O O O O O Si Si O O O O O O O Si O O Si O O O Si Si Si Si O O Si O O O Si O Si O O O O O O O Si O O O Si O Si O O Si Si O O Si O Si O O Si Si O O O Si O Si O O Si O Si O O O O Hf Hf O Hf Hf O O O O O O O O Hf O O Hf Hf O Hf O Hf Hf O O O Hf O Hf Hf O Hf O Hf O O O O Hf O Hf Hf O Hf O Hf O Hf O O O O O O O O O O O O O O O Hf Hf Hf O O P O O P O O P Ga O O O O P O O O O O P P O O O Ga O O", "tags": "00010000110000011110000101110100111110010010011010111110110100111001111021121221221111122221212221111121122211212212122211121112221211222121211211111111111111111111111111", "positions_angstrom": [[8.595, 2.858, 5.203], [7.49, 2.323, 7.513], [4.572, 2.184, 7.797], [4.325, 6.376, 12.104], [8.938, 7.068, 8.454], [7.246, 3.088, 6.104], [4.482, 1.883, 6.208], [7.182, 4.684, 6.386], [7.756, 3.119, 11.662], [4.884, 0.058, 9.336], [0.291, 10.341, 7.867], [3.583, 8.041, 5.751], [9.866, 8.601, 6.161], [5.073, 6.066, 6.315], [10.054, 2.414, 5.805], [9.977, 4.623, 11.514], [1.853, 5.584, 12.057], [4.897, 1.682, 9.297], [3.646, 2.164, 10.235], [5.875, 2.416, 5.524], [7.478, 7.368, 6.353], [3.532, 6.531, 6.355], [8.811, 2.454, 8.435], [4.488, 7.979, 11.816], [6.568, 6.095, 6.89], [8.808, 3.776, 9.322], [2.445, 10.016, 10.364], [3.797, 2.186, 11.849], [2.935, 6.519, 7.876], [3.404, 4.991, 9.981], [10.207, 0.818, 5.467], [3.209, 9.513, 6.338], [3.617, 3.734, 12.332], [10.112, 8.809, 11.656], [0.799, 9.655, 12.402], [2.749, 1.074, 12.477], [9.036, 1.157, 9.358], [2.65, 5.409, 5.541], [6.499, 6.269, 8.51], [6.26, 2.181, 9.978], [4.184, 0.282, 5.963], [2.167, 3.931, 6.082], [0.973, 5.722, 9.575], [8.343, 9.506, 7.98], [10.048, 2.59, 7.415], [7.674, 6.799, 9.498], [5.286, 1.753, 12.279], [9.527, 10.202, 8.877], [7.822, 5.703, 10.676], [0.786, 3.398, 5.379], [3.343, 5.162, 11.604], [2.324, 10.06, 11.987], [9.985, 9.379, 10.158], [4.266, 8.183, 10.202], [0.535, 5.794, 11.152], [2.064, 4.099, 7.717], [3.679, 9.498, 9.438], [3.359, 8.918, 12.557], [1.741, 9.798, 5.743], [8.542, 4.249, 10.839], [8.673, 8.107, 7.185], [3.147, 9.31, 7.941], [10.467, 7.247, 11.536], [5.935, 8.53, 12.318], [7.252, 9.117, 11.548], [3.262, 2.797, 5.678], [2.335, 5.307, 8.787], [7.323, 8.202, 10.204], [7.151, 0.176, 11.191], [6.783, 1.75, 11.557], [8.657, 8.917, 12.38], [0.245, 10.005, 6.277], [3.913, 2.808, 24.73], [4.94, 4.59, 19.206], [4.043, 1.792, 16.235], [1.471, 2.808, 24.791], [9.149, 1.031, 20.579], [2.62, 4.557, 24.365], [9.121, 8.057, 22.777], [0.968, 9.567, 19.258], [0.032, 6.306, 23.267], [9.161, 9.812, 24.727], [4.994, 6.272, 21.127], [2.462, 6.275, 21.076], [1.988, 7.625, 18.847], [5.072, 9.813, 21.13], [10.375, 0.799, 18.97], [9.161, 2.811, 24.729], [6.719, 2.809, 24.784], [2.62, 1.057, 24.364], [6.4, 1.059, 22.966], [7.64, 6.458, 20.888], [7.866, 4.558, 24.358], [3.434, 4.614, 20.609], [1.471, 9.805, 24.79], [0.034, 2.809, 23.261], [9.123, 1.065, 22.773], [9.217, 1.5, 17.286], [3.778, 1.096, 20.678], [4.914, 7.986, 19.329], [2.695, 2.718, 20.508], [8.452, 10.167, 17.444], [2.62, 8.056, 24.367], [5.266, 9.174, 16.91], [8.928, 8.296, 17.316], [5.282, 6.309, 23.257], [6.396, 4.559, 22.967], [7.867, 8.058, 24.359], [4.202, 4.222, 15.696], [6.157, 2.895, 19.237], [3.873, 1.059, 22.779], [9.818, 2.866, 21.109], [6.72, 6.31, 24.782], [3.913, 9.811, 24.736], [8.841, 8.059, 20.704], [3.872, 8.063, 22.78], [3.488, 7.89, 20.757], [7.87, 1.059, 24.356], [1.148, 1.058, 22.975], [0.036, 9.806, 23.26], [7.432, 8.001, 18.825], [9.048, 4.788, 20.724], [5.27, 2.646, 21.078], [5.282, 2.809, 23.258], [7.975, 1.86, 19.049], [2.521, 5.149, 18.713], [7.428, 4.445, 19.517], [1.146, 4.56, 22.979], [1.473, 6.306, 24.797], [3.916, 6.309, 24.733], [10.322, 9.791, 21.083], [6.721, 9.81, 24.785], [0.476, 9.026, 16.758], [9.974, 8.192, 19.049], [9.118, 4.565, 22.774], [3.869, 4.563, 22.777], [9.161, 6.308, 24.738], [7.742, 9.931, 20.56], [1.148, 8.053, 22.978], [6.106, 9.64, 19.385], [5.282, 9.81, 23.261], [6.204, 6.24, 19.466], [7.5, 1.402, 13.293], [6.398, 8.06, 22.968], [2.042, 6.352, 17.962], [5.144, 0.946, 19.072], [7.886, 1.586, 15.734], [1.403, 10.267, 16.496], [2.899, 6.752, 16.751], [10.177, 4.845, 19.08], [5.924, 7.891, 16.265], [4.355, 5.952, 16.089], [5.053, 7.387, 15.089], [5.933, 3.128, 17.21], [5.87, 0.236, 14.842], [0.452, 0.943, 16.214], [6.852, 1.407, 14.627], [2.536, 10.041, 15.451], [9.749, 3.677, 16.962], [8.842, 6.076, 17.25], [5.909, 2.726, 14.769], [2.172, 10.463, 17.83], [5.003, 2.959, 16.033], [9.908, 5.047, 17.603], [7.375, 8.102, 15.93], [0.725, 5.916, 17.17], [10.134, 6.429, 21.198], [4.314, 10.488, 15.833], [5.761, 6.615, 17.228], [2.558, 9.807, 20.482]]}, "structure_after_r2SCAN": {"cell_angstrom": [10.5, 10.5, 30.0], "elements": "O O O O O Si Si O O O O O O O Si O O Si O O O Si Si Si Si O O Si O O O Si O Si O O O O O O O Si O O O Si O Si O O Si Si O O Si O Si O O Si Si O O O Si O Si O O Si O Si O O O O Hf Hf O Hf Hf O O O O O O O O Hf O O Hf Hf O Hf O Hf Hf O O O Hf O Hf Hf O Hf O Hf O O O O Hf O Hf Hf O Hf O Hf O Hf O O O O O O O O O O O O O O O Hf Hf Hf O O P O O P O O P Ga O O O O P O O O O O P P O O O Ga O O", "tags": "00010000110000011110000101110100111110010010011010111110110100111001111021121221221111122221212221111121122211212212122211121112221211222121211211111111111111111111111111", "positions_angstrom": [[8.595, 2.858, 5.203], [7.49, 2.323, 7.513], [4.572, 2.184, 7.797], [4.329, 6.367, 12.117], [8.938, 7.068, 8.454], [7.246, 3.088, 6.104], [4.482, 1.883, 6.208], [7.182, 4.684, 6.386], [7.765, 3.114, 11.666], [4.888, 0.049, 9.35], [0.291, 10.341, 7.867], [3.583, 8.041, 5.751], [9.866, 8.601, 6.161], [5.073, 6.066, 6.315], [10.054, 2.414, 5.805], [9.98, 4.623, 11.518], [1.852, 5.593, 12.056], [4.894, 1.672, 9.289], [3.661, 2.155, 10.25], [5.875, 2.416, 5.524], [7.478, 7.368, 6.353], [3.532, 6.531, 6.355], [8.811, 2.454, 8.435], [4.489, 7.97, 11.814], [6.568, 6.095, 6.89], [8.807, 3.775, 9.326], [2.452, 10.007, 10.373], [3.812, 2.183, 11.859], [2.935, 6.519, 7.876], [3.398, 4.985, 9.988], [10.207, 0.818, 5.467], [3.209, 9.513, 6.338], [3.6, 3.729, 12.343], [10.116, 8.812, 11.657], [0.81, 9.646, 12.412], [2.784, 1.053, 12.494], [9.033, 1.157, 9.361], [2.65, 5.409, 5.541], [6.499, 6.269, 8.51], [6.259, 2.174, 9.972], [4.184, 0.282, 5.963], [2.167, 3.931, 6.082], [0.972, 5.723, 9.575], [8.343, 9.506, 7.98], [10.048, 2.59, 7.415], [7.674, 6.802, 9.494], [5.314, 1.79, 12.307], [9.527, 10.202, 8.877], [7.832, 5.708, 10.674], [0.786, 3.398, 5.379], [3.341, 5.159, 11.607], [2.337, 10.049, 11.992], [9.979, 9.39, 10.168], [4.259, 8.171, 10.206], [0.534, 5.796, 11.147], [2.064, 4.099, 7.717], [3.679, 9.488, 9.436], [3.36, 8.9, 12.569], [1.741, 9.798, 5.743], [8.546, 4.252, 10.837], [8.673, 8.107, 7.185], [3.147, 9.31, 7.941], [10.466, 7.248, 11.53], [5.936, 8.525, 12.318], [7.258, 9.114, 11.554], [3.262, 2.797, 5.678], [2.335, 5.307, 8.787], [7.33, 8.205, 10.21], [7.16, 0.184, 11.236], [6.784, 1.764, 11.534], [8.663, 8.908, 12.392], [0.245, 10.005, 6.277], [3.948, 2.913, 24.831], [4.994, 4.685, 19.282], [4.11, 1.825, 16.316], [1.507, 2.912, 24.892], [9.218, 1.128, 20.654], [2.656, 4.661, 24.466], [9.156, 8.161, 22.877], [1.031, 9.647, 19.343], [0.068, 6.411, 23.367], [9.197, 9.916, 24.827], [5.049, 6.36, 21.223], [2.531, 6.371, 21.177], [2.06, 7.692, 18.914], [5.14, 9.921, 21.232], [10.425, 0.869, 19.05], [9.196, 2.916, 24.83], [6.755, 2.913, 24.884], [2.655, 1.161, 24.465], [6.436, 1.164, 23.066], [7.701, 6.553, 20.985], [7.902, 4.663, 24.458], [3.492, 4.702, 20.694], [1.507, 9.91, 24.89], [0.07, 2.913, 23.361], [9.159, 1.17, 22.874], [9.251, 1.564, 17.356], [3.846, 1.184, 20.773], [4.994, 8.089, 19.441], [2.762, 2.803, 20.613], [8.486, 10.228, 17.583], [2.655, 8.16, 24.467], [5.306, 9.232, 17.004], [8.994, 8.369, 17.392], [5.318, 6.414, 23.357], [6.432, 4.664, 23.068], [7.903, 8.162, 24.459], [4.272, 4.256, 15.775], [6.204, 2.99, 19.316], [3.908, 1.164, 22.88], [9.877, 2.957, 21.222], [6.756, 6.414, 24.883], [3.949, 9.916, 24.837], [8.898, 8.155, 20.792], [3.907, 8.167, 22.88], [3.552, 7.981, 20.846], [7.905, 1.164, 24.457], [1.184, 1.162, 23.076], [0.071, 9.911, 23.36], [7.5, 8.086, 18.94], [9.103, 4.882, 20.823], [5.327, 2.75, 21.177], [5.318, 2.913, 23.358], [8.032, 1.95, 19.147], [2.535, 5.197, 18.832], [7.475, 4.523, 19.645], [1.182, 4.664, 23.08], [1.509, 6.411, 24.898], [3.951, 6.414, 24.834], [10.388, 9.886, 21.185], [6.756, 9.914, 24.885], [0.512, 9.084, 16.819], [10.034, 8.285, 19.14], [9.153, 4.669, 22.875], [3.905, 4.667, 22.877], [9.197, 6.412, 24.839], [7.813, 10.028, 20.658], [1.184, 8.158, 23.078], [6.184, 9.738, 19.472], [5.317, 9.914, 23.362], [6.265, 6.334, 19.557], [7.546, 1.416, 13.354], [6.434, 8.164, 23.068], [2.092, 6.399, 18.054], [5.207, 1.038, 19.174], [7.935, 1.594, 15.807], [1.438, 10.326, 16.568], [2.96, 6.742, 16.84], [10.221, 4.889, 19.182], [5.966, 7.952, 16.364], [4.426, 5.991, 16.148], [5.11, 7.449, 15.181], [5.992, 3.173, 17.29], [5.921, 0.256, 14.918], [0.474, 0.994, 16.299], [6.908, 1.42, 14.681], [2.564, 10.108, 15.522], [9.782, 3.755, 17.053], [8.863, 6.142, 17.399], [5.975, 2.751, 14.848], [2.205, 10.528, 17.9], [5.069, 2.99, 16.104], [9.943, 5.115, 17.708], [7.42, 8.168, 16.049], [0.753, 5.991, 17.281], [10.188, 6.525, 21.296], [4.357, 10.525, 15.881], [5.806, 6.681, 17.33], [2.622, 9.895, 20.565]]}, "run_times": ["melt and quench of 2 cells with the learned potential PET-MAD, 64 runs (170 atoms): 2,056 to 5,456 s each on 4 vCPUs (AMD EPYC, Intel Xeon).", "r²SCAN relaxation, 127 runs (170 atoms): 117 to 1,226 s each on 16 vCPUs (AMD EPYC, Intel Xeon).", "HSE06 single point, 4 runs (170 atoms): 515 to 1,251 s each on 16 vCPUs (AMD EPYC, Intel Xeon)."]}